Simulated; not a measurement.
{"formula": "ZnBeS2", "space_group": "Pmn2_1", "property": "spin–orbit splittings at the band edges", "method": {"name": "r²SCAN with spin–orbit coupling", "program": "dft", "known_error": "In our tests on 11 semiconductors with no atom heavier than tellurium, r²SCAN's split-off energies were typically 5% under the measured ones (in Carrier and Wei, arXiv:cond-mat/0403409), while its gaps are usually too narrow, and its spin splittings have had only one test against measurement (Sakano et al., arXiv:1205.3005)."}, "notes": ["The bands, and so the gap, were made self-consistent with spin–orbit coupling, with no atom moved.", "Coordinates of k are in the reciprocal axes of the conventional cell.", "The remaining notes are on the crystal's structure and ground state.", "The gap in r²SCAN is typically 20 to 30% too narrow, by our tests."], "values": {"r²SCAN_gap_without_the_coupling_eV": 3.3, "r²SCAN_gap_with_the_coupling_eV": 3.3, "valence_top_at": "zone-boundary point k = (0, 0.5, 0)", "conduction_bottom_at": "Γ", "valence_spin_splitting_meV": 0, "valence_spin_splitting_coefficient_α_eV_Å": "under 0.05", "conduction_spin_splitting_meV": 0, "conduction_spin_splitting_coefficient_α_eV_Å": "under 0.05"}, "structure": {"cell": {"a": 3.614, "b": 7.277, "c": 5.126}, "sites": [["Zn", "2a", 0, 0.1368, 0], ["Be", "2a", 0, 0.6152, 0.0033], ["S", "2a", 0, 0.393, 0.2715], ["S", "2a", 0, 0.859, 0.2216]], "relaxed_in": "r²SCAN", "starting_structure": "a calculated one from the Alexandria database"}, "ground_state": {"method": "r²SCAN", "program": "dft", "energy_above_hull_meV_per_atom": 25, "magnetic_order": "none"}, "notes_on_the_results": {"notes": ["Without the coupling, neither edge is a threefold level that lies clear of the other bands, so no split-off energy is given.", "Spins at the valence edge: the band's two branches lie within 1 meV of each other. Near the zone-boundary point k = (0, 0.5, 0) they have no splitting that is linear in k, or one with a coefficient under 0.05 eV Å. The fit gives about 0.022, which is too small to be resolved here.", "Spins at the conduction edge: the band's two branches lie within 1 meV of each other. Near Γ they have no splitting that is linear in k, or one with a coefficient under 0.05 eV Å. The fit gives about 0.025, which is too small to be resolved here."]}, "run_times": {"this_property": ["r²SCAN+SOC single point with band energies (8 atoms, 80 k-points, with a search for the band edges over many further k-points): 13 s on 16 vCPUs (AMD EPYC)."]}}